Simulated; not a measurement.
{"series": "CH2CCHC* → CH2CCC* + H*, on the clean faces of conductors", "what_changes": "the face", "about": "These values are gathered from the members' own records, and the series may have further members that aren't given here. A pair of members is compared in the methods that have both. The methods disagree on it if two put it in opposite orders, each by more than any stated margin, and it's otherwise too close to tell if one is within that margin. Signs are counted likewise. A percentage is null where the mean size is within the margin. Agreement between methods doesn't show that they're right.", "quantities": [{"quantity": "the reaction's energy, in eV", "methods_and_checks": ["Plane-wave PAW DFT. rev-vdW-DF2 made the structures and vibrations, from starts that learned potentials proposed, and r²SCAN+rVV10, optB88-vdW and RPBE are single points on those structures. optB88-vdW is close kin to rev-vdW-DF2, so their agreement shows little, and RPBE has no dispersion, so it binds large fragments too weakly. A star marks what is adsorbed. Each fragment is alone in its cell on a clean face, where a film that grows is crowded and rough. Energies are electronic, with no zero-point energy unless they say so. Against 9 binding energies of H, O and small molecules on Ru, Rh and Ir, derived from measurements, the mean absolute error was 0.33 eV (29% of the mean size) in rev-vdW-DF2, 0.49 (43%) in r²SCAN+rVV10, 0.33 (29%) in optB88-vdW and 0.29 (25%) in RPBE. In rev-vdW-DF2, all of them were too strong. RPBE's error is mostly that of NH₃ and two alkanes, which it binds too weakly or not at all. In rev-vdW-DF2, 7 differences between them of over 0.2 eV (0.61 on average) were 25% off, and 100% had the right sign. So rev-vdW-DF2 missed our pass mark (0.2 eV and 25%, with differences under 50% off and 85% right in sign). Trends between faces are barely tested. No measured case had a halogen, a precursor or a large ligand, or was on Mo or a compound."], "members": [{"member": "CoSi(100)", "rev-vdW-DF2": 0.64, "r²SCAN+rVV10": 0.57, "optB88-vdW": 0.7, "RPBE": 0.78}, {"member": "CoSi₂(110)", "rev-vdW-DF2": 0.54, "r²SCAN+rVV10": 0.39, "optB88-vdW": 0.56, "RPBE": 0.57}, {"member": "NiSi(111)", "rev-vdW-DF2": -0.2, "r²SCAN+rVV10": -0.38, "optB88-vdW": -0.2, "RPBE": -0.08}, {"member": "ScSi(010)", "rev-vdW-DF2": 0.24, "r²SCAN+rVV10": 0.2, "optB88-vdW": 0.2, "RPBE": 0.29}], "agreement": {"margin": 0.05, "all methods but RPBE": {"on_each_member's_sign": {"agree": 4, "disagree": 0}, "on_each_pair's_order": {"agree": 6, "disagree": 0}}, "all methods": {"on_each_member's_sign": {"agree": 4, "disagree": 0}, "on_each_pair's_order": {"agree": 6, "disagree": 0}}, "r²SCAN+rVV10 against rev-vdW-DF2": {"on_each_member's_sign": {"agree": 4, "disagree": 0}, "on_each_pair's_order": {"agree": 6, "disagree": 0}, "mean_difference": -0.11, "mean_absolute_difference_as_percent_of_the_mean_size": 27.2, "mean_absolute_difference_in_changes_between_members_as_percent_of_their_mean_size": 17.7}, "optB88-vdW against rev-vdW-DF2": {"on_each_member's_sign": {"agree": 4, "disagree": 0}, "on_each_pair's_order": {"agree": 6, "disagree": 0}, "mean_difference": 0.01, "mean_absolute_difference_as_percent_of_the_mean_size": 7.4, "mean_absolute_difference_in_changes_between_members_as_percent_of_their_mean_size": 11.3}, "RPBE against rev-vdW-DF2": {"on_each_member's_sign": {"agree": 4, "disagree": 0}, "on_each_pair's_order": {"agree": 6, "disagree": 0}, "mean_difference": 0.085, "mean_absolute_difference_as_percent_of_the_mean_size": 21.0, "mean_absolute_difference_in_changes_between_members_as_percent_of_their_mean_size": 14.2}}}, {"quantity": "the barrier, as the rise from the reactants to the highest of them, the top and the products, in eV", "methods_and_checks": ["Plane-wave PAW DFT. rev-vdW-DF2 made the structures and vibrations, from starts that learned potentials proposed, and r²SCAN+rVV10, optB88-vdW and RPBE are single points on those structures. optB88-vdW is close kin to rev-vdW-DF2, so their agreement shows little, and RPBE has no dispersion, so it binds large fragments too weakly. A star marks what is adsorbed. Each fragment is alone in its cell on a clean face, where a film that grows is crowded and rough. Energies are electronic, with no zero-point energy unless they say so. Against 15 barriers of small molecules on Ru, Rh, Ir and NiAl, derived from measurements (three are those of functionals that match molecular beams, one of them RPBE), the mean absolute error was 0.41 eV (46% of the mean size) in rev-vdW-DF2, 0.50 (55%) in r²SCAN+rVV10, 0.35 (39%) in optB88-vdW and 0.16 (18%) in RPBE. On average rev-vdW-DF2 put the 7 from the gas 0.56 eV (77%) too low, the 5 splittings on the surface 0.29 eV (31%) too low and the 3 recombinations 0.28 eV (22%) too high. In rev-vdW-DF2, 29 differences between them of over 0.2 eV (0.87 on average) were 58% off, and 86% had the right sign. So rev-vdW-DF2 missed our pass mark (0.2 eV and 25%, with differences under 50% off and 85% right in sign). RPBE met it. Trends between faces are barely tested. No measured case had a halogen, a precursor or a large ligand, or was on Mo or a silicide."], "members": [{"member": "CoSi(100)", "rev-vdW-DF2": 1.16, "r²SCAN+rVV10": 1.14, "optB88-vdW": 1.24, "RPBE": 1.36}, {"member": "CoSi₂(110)", "rev-vdW-DF2": 1.02, "r²SCAN+rVV10": 0.99, "optB88-vdW": 1.05, "RPBE": 1.11}, {"member": "NiSi(111)", "rev-vdW-DF2": 1.5, "r²SCAN+rVV10": 1.46, "optB88-vdW": 1.57, "RPBE": 1.64}, {"member": "ScSi(010)", "rev-vdW-DF2": 1.13, "r²SCAN+rVV10": 1.17, "optB88-vdW": 1.13, "RPBE": 1.27}], "agreement": {"margin": 0.05, "all methods but RPBE": {"on_each_member's_sign": {"agree": 4, "disagree": 0}, "on_each_pair's_order": {"agree": 5, "disagree": 0, "too_close_to_tell": 1}}, "all methods": {"on_each_member's_sign": {"agree": 4, "disagree": 0}, "on_each_pair's_order": {"agree": 5, "disagree": 0, "too_close_to_tell": 1}}, "r²SCAN+rVV10 against rev-vdW-DF2": {"on_each_member's_sign": {"agree": 4, "disagree": 0}, "on_each_pair's_order": {"agree": 5, "disagree": 0, "too_close_to_tell": 1}, "mean_difference": -0.0125, "mean_absolute_difference_as_percent_of_the_mean_size": 2.7, "mean_absolute_difference_in_changes_between_members_as_percent_of_their_mean_size": 17.0}, "optB88-vdW against rev-vdW-DF2": {"on_each_member's_sign": {"agree": 4, "disagree": 0}, "on_each_pair's_order": {"agree": 5, "disagree": 0, "too_close_to_tell": 1}, "mean_difference": 0.045, "mean_absolute_difference_as_percent_of_the_mean_size": 3.7, "mean_absolute_difference_in_changes_between_members_as_percent_of_their_mean_size": 19.0}, "RPBE against rev-vdW-DF2": {"on_each_member's_sign": {"agree": 4, "disagree": 0}, "on_each_pair's_order": {"agree": 5, "disagree": 0, "too_close_to_tell": 1}, "mean_difference": 0.143, "mean_absolute_difference_as_percent_of_the_mean_size": 11.9, "mean_absolute_difference_in_changes_between_members_as_percent_of_their_mean_size": 22.4}}}]}